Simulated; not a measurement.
{"formula": "Mg5Sn4Bi", "space_group": "P4/mmm", "property": "Mössbauer parameters", "of": {"nucleus": "119Sn"}, "method": {"name": "r²SCAN", "program": "dft", "known_error": "In our tests its isomer shifts missed 27 measured ones by 0.12 mm/s on average, and its splittings were typically a quarter off, and too large for tin(II)."}, "notes": ["The parameters are for atoms at rest. Velocities are for the γ ray of 23.87 keV. The splitting has the sign of eQVzz, for the excited level's tabulated quadrupole moment Q of −132 mb (Stone, IAEA, INDC(NDS)-0833, 2021). A site's number counts its element's sites in the structure's order.", "The isomer shift is against CaSnO₃ or SnO₂, from the density at the nucleus by a straight line that is fitted to the measured shifts of 27 sites. How well it ranks similar crystals hasn't been tested.", "Spin–orbit coupling is left out, which can move the gradients at and beside Sn and Bi. In our tests it moved some heavy elements' by next to nothing, and Bi's in Bi₂Se₃ by over half.", "The remaining notes are on the crystal's structure and ground state.", "r²SCAN puts grey tin, the reference for Sn, about 0.1 eV per atom too far below white tin, the metal (against the real difference in Mehl et al., arXiv:2010.07168). So a metal's formation energy can be about 0.1 eV too high for each Sn atom, as our fit to measured intermetallics also finds, with a wide scatter. That changes its energy above the hull only where elemental Sn is a competing phase."], "values": {"sites": {"Sn1": {"isomer_shift_mm_per_s": 2.49, "quadrupole_splitting_mm_per_s": 0.84, "Vzz_1e21_V_per_m2": -10.1, "asymmetry": 0, "Vzz_axis": "along c"}, "Sn2": {"isomer_shift_mm_per_s": 2.48, "quadrupole_splitting_mm_per_s": 0.9, "Vzz_1e21_V_per_m2": -10.9, "asymmetry": 0, "Vzz_axis": "along c"}}, "mean_isomer_shift_mm_per_s": 2.48}, "structure": {"cell": {"a": 3.373, "c": 21.204}, "sites": [["Mg", "1a", 0, 0, 0], ["Mg", "2g", 0, 0, 0.1971], ["Mg", "2g", 0, 0, 0.3929], ["Sn", "2h", 0.5, 0.5, 0.0986], ["Sn", "2h", 0.5, 0.5, 0.296], ["Bi", "1d", 0.5, 0.5, 0.5]], "relaxed_in": "r²SCAN", "starting_structure": "a calculated one from the Alexandria database"}, "ground_state": {"method": "r²SCAN", "program": "dft", "energy_above_hull_meV_per_atom": 149, "magnetic_order": "none"}, "notes_on_the_results": {"notes": ["At Sn2, a coarser mesh of k-points changes the quadrupole splitting by 0.05 mm/s.", "By Löwdin's projections, Sn1's valence shell holds 1.77 s and 3.33 p electrons, of which the p orbital along the axis of Vzz holds 1.30 electrons, and the two across it 1.01 each on average; Sn2's valence shell holds 1.78 s and 3.36 p electrons, of which the p orbital along the axis of Vzz holds 1.34 electrons, and the two across it 1.01 each on average. These counts move charge from anions to cations, so they compare only between sites with like neighbours, and to about 0.03 electron. In our tests such counts followed large changes of a gradient, but not always those of about 10%. In a few test crystals an s electron was worth about +3.6 mm/s of shift, and a p electron −0.4."]}, "run_times": {"this_property": ["r²SCAN single point with electric field gradients, 2 runs (10 atoms): 14 s (784 k-points) and 16 s (1,734 k-points) on 16 vCPUs (AMD EPYC).", "r²SCAN single point (10 atoms, 484 k-points): 28 s on 4 vCPUs (AMD EPYC).", "Together these used 9.9 vCPU-minutes."]}}